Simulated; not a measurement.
{"formula": "NaNbOCl4", "space_group": "C2", "property": "spin–orbit splittings at the band edges", "method": {"name": "r²SCAN with spin–orbit coupling", "program": "dft", "known_error": "In our tests on 11 semiconductors with no atom heavier than tellurium, r²SCAN's split-off energies were typically 5% under the measured ones (in Carrier and Wei, arXiv:cond-mat/0403409), while its gaps are usually too narrow, and its spin splittings have had only one test against measurement (Sakano et al., arXiv:1205.3005)."}, "notes": ["The bands, and so the gap, were made self-consistent with spin–orbit coupling, with no atom moved.", "Coordinates of k are in the reciprocal axes of the conventional cell.", "The remaining notes are on the crystal's structure and ground state.", "The gap of a halide in r²SCAN+rVV10 is typically 25 to 35% too narrow, by our tests."], "structure": {"cell": {"a": 12.46, "b": 3.919, "c": 6.828, "beta": 108.29}, "sites": [["Na", "2a", 0, 0, 0], ["Nb", "2b", 0, 0.547, 0.5], ["O", "2b", 0, 0.9985, 0.5], ["Cl", "4c", 0.1295, 0.4908, 0.3038], ["Cl", "4c", 0.1494, 0.4821, 0.815]], "relaxed_in": "r²SCAN+rVV10", "starting_structure": "a calculated one, made by putting other elements into a structure from the Materials Project or the Crystallography Open Database and relaxing it with the learned potential PET-OMat"}, "values": {"r²SCAN_gap_without_the_coupling_eV": 2.7, "r²SCAN_gap_with_the_coupling_eV": 2.69, "valence_top_at": "near k = (0, 0.33, 0)", "conduction_bottom_at": "zone-boundary point k = (1, 0, 0)", "valence_spin_splitting_meV": 1, "conduction_spin_splitting_meV": 0, "conduction_spin_splitting_coefficient_α_eV_Å": "under 0.05"}, "ground_state": {"method": "r²SCAN+rVV10", "program": "dft", "energy_above_hull_meV_per_atom": 18, "magnetic_order": "none"}, "notes_on_the_results": {"notes": ["Without the coupling, neither edge is a threefold level that lies clear of the other bands, so no split-off energy is given.", "Spins at the valence edge: the band's two branches lie within 1 meV of each other. The edge is a valley away from the k-points at which time reversal makes them meet, so it has no linear coefficient.", "Spins at the conduction edge: the band's two branches lie within 1 meV of each other. Near the zone-boundary point k = (1, 0, 0) they have no splitting that is linear in k, or one with a coefficient under 0.05 eV Å. The fit gives about 0.046, which is too small to be resolved here."]}, "run_times": {"this_property": ["r²SCAN single point, 2 runs (7 atoms): 7 s (72 k-points) and 29 s (240 k-points) on 4 vCPUs (Intel Xeon).", "r²SCAN single point with band energies, 3 runs (7 atoms, 72 k-points): from 15 s (bands at 15 k-points) to 19 s (bands at 29 k-points) on 4 vCPUs (Intel Xeon), summing to 52 s.", "r²SCAN+SOC single point with band energies (7 atoms, 72 k-points, with a search for the band edges over many further k-points): 15 s on 16 vCPUs (AMD EPYC).", "Together these used 9.9 vCPU-minutes."]}}